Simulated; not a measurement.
{"formula": "Sc(HCO2)3", "space_group": "R-3c", "property": "orbital make-up of the electronic states", "method": {"name": "r²SCAN+rVV10, with Löwdin's projections of the states", "program": "our DFT code", "known_error": "In our tests on 61 crystals, our DFT code and VASP agreed within 0.05 eV on a centre and 1 point on a share nine times in ten, but another choice of orbitals often changes a share by 10 to 60% of itself, and typically moves a centre by 0.1 eV, or by 0.3 for an early metal's d and 0.7 for a metal's p."}, "notes": ["Our DFT code projects the states on free atoms' orbitals, made orthogonal by Löwdin's method, and our own script averages over energy, so counts and shares are approximate.", "A shell's centre is the mean energy of the middle 80% of its filled states, over all its element's atoms, and its marks are the means around their 10% and 90% points. Its count includes its share of the bonds, so a formally empty shell has one too.", "What a shell has below the lowest energy that is counted, as in the 2s bands of N, O and F, is left out, so its count can be short.", "Energies are from the valence-band top, and states are counted down to −12 eV. A shell may have gaps between its marks, so its centre is a mean and needn't be a level. Weight in a distant band can pull a mark far out, and the centre too.", "The shares of the highest filled and the lowest empty state are means over any states that are degenerate with them. Those within 0.3 eV can differ, since a flatter band nearby can outweigh that state.", "The rest of the states lies in shells that aren't named, such as most elements' outer s, or in no orbital, as between the atoms. Most metals' empty p shells aren't projected on, so their neighbours' counts and shares take in part of that weight.", "The d shell of Sc is wide enough to take in part of the neighbours' states, so its weight in the filled states can be too high.", "The remaining notes are on the crystal's structure and ground state.", "The gap in r²SCAN+rVV10 is typically 20 to 30% too narrow, by our tests."], "structure": {"cell": {"a": 10.343, "c": 9.05}, "sites": [["Sc", "6b", 0, 0, 0], ["H", "18e", 0.3283, 0, 0.25], ["C", "18e", 0.2223, 0, 0.25], ["O", "36f", 0.0183, 0.1759, 0.372]], "relaxed_in": "r²SCAN+rVV10", "starting_structure": "a measured one from the Crystallography Open Database"}, "values": {"filled_shells": {"Sc 3d": {"electrons_per_atom": 1.2, "centre_eV": -3.62, "lower_mark_eV": -7.8, "upper_mark_eV": -0.7}, "H 1s": {"electrons_per_atom": 0.8, "centre_eV": -5.06, "lower_mark_eV": -8.9, "upper_mark_eV": -0.4}, "C 2p": {"electrons_per_atom": 1.9, "centre_eV": -5.56, "lower_mark_eV": -8.3, "upper_mark_eV": -3.7}, "O 2p": {"electrons_per_atom": 4.7, "centre_eV": -2.9, "lower_mark_eV": -7.0, "upper_mark_eV": -0.4}}, "shares_within_0.3_eV_of_the_valence_band_top_percent": {"O 2p": 86, "H 1s": 7, "C 2p": 2, "Sc 3d": 1, "the rest": 3}, "shares_within_0.3_eV_of_the_conduction_band_bottom_percent": {"Sc 3d": 58, "C 2p": 32, "O 2p": 9, "the rest": 2}, "shares_of_the_highest_filled_state_percent": {"O 2p": 83, "H 1s": 10, "C 2p": 3, "the rest": 3}, "shares_of_the_lowest_empty_state_percent": {"Sc 3d": 54, "C 2p": 35, "O 2p": 9, "the rest": 2}}, "ground_state": {"method": "r²SCAN+rVV10", "program": "our DFT code", "energy_above_hull_meV_per_atom": 123, "magnetic_order": "none"}, "notes_on_the_results": {"notes": ["The remaining notes are on the crystal's structure and ground state.", "Its volume ends 6% smaller than in the measured structure from which it began. The calculation leaves out thermal and zero-point expansion."]}, "run_times": {"this_property": ["Our DFT code, r²SCAN+rVV10 single point with density of states (26 atoms, 4×4×4 k-mesh, 9×9×9 k-mesh for the density of states): 20 s on 16 vCPUs (AMD EPYC)."]}}